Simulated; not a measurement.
{"formula": "YbMgPd", "space_group": "Pnma", "property": "Bader charges", "method": {"name": "r²SCAN, with Bader's analysis of the density", "program": "our DFT code", "known_error": "In our tests on over 100 crystals, our DFT code's and VASP's mean charges of an element differed by 0.01 e in the median, and by about 0.3 e at most, in perchlorates, where our DFT code's match a calculation with all the electrons."}, "notes": ["A Bader charge is not an oxidation state: in a salt it's usually smaller, and in an alloy it also counts how the atoms share the space.", "Our own script averages the atoms' charges, and gives any maximum of the density on a bond between two like atoms of a non-metal or metalloid to those atoms.", "Electrons between the atoms, as in an electride, count as an atom's unless the density has a maximum there.", "The values leave out spin–orbit coupling.", "The remaining notes are on the crystal's structure and ground state.", "r²SCAN binds trivalent Yb too weakly, by about 0.6 eV for each Yb atom beyond its usual error, and divalent YbCl₂ by 0.4, in our tests against measurement. It also puts Yb's filled 4f levels too high, which narrows the gap of a compound of divalent Yb or closes it."], "caution": "The crystal's structure or ground state is in some doubt; see the notes after the results.", "values": {"mean_charges_e": {"Yb": 1.27, "Mg": 1.36, "Pd": -2.63}, "mean_basin_volumes_Å3": {"Yb": 18.3, "Mg": 8.0, "Pd": 38.2}}, "structure": {"cell": {"a": 7.201, "b": 4.221, "c": 8.493}, "sites": [["Yb", "4c", 0.0344, 0.25, 0.1752], ["Mg", "4c", 0.1379, 0.25, 0.5597], ["Pd", "4c", 0.2613, 0.25, 0.8717]], "relaxed_in": "r²SCAN", "starting_structure": "a measured one from the Crystallography Open Database"}, "ground_state": {"method": "r²SCAN", "program": "our DFT code", "energy_above_hull_meV_per_atom": 0, "magnetic_order": "none"}, "notes_on_the_results": {"notes": ["The remaining notes are on the crystal's structure and ground state.", "Learned potentials relaxed some other structures of this formula and put them higher, and DFT didn't calculate them, so one may still be lower.", "Spin–orbit coupling takes the ground state's density of states at the Fermi level from 0.72 to 1.73 per eV per atom. So large a change may come from a sharp peak, and is then unreliable."]}, "run_times": {"this_property": ["Our DFT code, r²SCAN single point with Bader charges (12 atoms, 360 k-points): 22 s on 16 vCPUs (AMD EPYC)."]}}